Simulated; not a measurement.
{"formula": "NdAuPb", "space_group": "P6_3/mmc", "property": "band gap", "method": {"name": "HSE06, without phonons or spin–orbit coupling", "program": "our DFT code", "known_error": "In our tests HSE06 closed several narrow gaps, of up to 0.3 eV, and an optical one of 0.75 eV. A zero can also be false where the real crystal has a lower symmetry."}, "notes": ["The remaining notes are on the crystal's structure and ground state.", "A real form can lie above another if it is made at high pressure or temperature. DFT can also misrank two forms, as r²SCAN puts rutile above anatase, and hcp Co above bcc.", "Nd is calculated as trivalent, with its 4f electrons held in the core, so their moment and levels are left out. Its PAW file is pslibrary's, regenerated with an added f projector that was set by agreement with VASP.", "The ground state's values with spin–orbit coupling are our DFT code's without it, plus the changes that VASP finds in r²SCAN, since our DFT code can't add it with our PAW files that hold 4f electrons in the core."], "values": {"band_gap_eV": 0.0}, "structure": {"cell": {"a": 4.809, "c": 7.895}, "sites": [["Nd", "2a", 0, 0, 0], ["Au", "2c", "1/3", "2/3", 0.25], ["Pb", "2d", "1/3", "2/3", 0.75]], "relaxed_in": "r²SCAN", "starting_structure": "a calculated one from the Materials Project"}, "ground_state": {"method": "r²SCAN", "program": "our DFT code", "energy_above_hull_meV_per_atom": 150, "band_gap_eV": 0.0, "band_gap_with_spin_orbit_eV": 0.0, "magnetic_order_without_4f_moments": "none"}, "notes_on_the_results": {"notes": ["The remaining notes are on the crystal's structure and ground state.", "The crystal lies 150 meV per atom above another structure of this formula, one built by analogy with a form of GdAuPb, in space group F-43m."]}, "run_times": {"this_property": ["Our DFT code, HSE06 single point with band energies (6 atoms, 144 k-points, bands at 3 k-points): 75 s on 16 vCPUs (AMD EPYC)."]}}